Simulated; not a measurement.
{"formula": "BaTiS3", "space_group": "Pnma", "property": "orbital make-up of the electronic states", "method": {"name": "r²SCAN, with Löwdin's projections of the states", "program": "our DFT code", "known_error": "In our tests on 61 crystals, our DFT code and VASP agreed within 0.05 eV on a centre and 1 point on a share nine times in ten, but another choice of orbitals often changes a share by 10 to 60% of itself, and typically moves a centre by 0.1 eV, or by 0.3 for an early metal's d and 0.7 for a metal's p."}, "notes": ["Our DFT code projects the states on free atoms' orbitals, made orthogonal by Löwdin's method, and our own script averages over energy, so counts and shares are approximate.", "A shell's centre is the mean energy of the middle 80% of its filled states, over all its element's atoms, and its marks are the means around their 10% and 90% points. Its count includes its share of the bonds, so a formally empty shell has one too.", "Energies are from the valence-band top, and states are counted down to −17 eV. A shell may have gaps between its marks, so its centre is a mean and needn't be a level. Weight in a distant band can pull a mark far out, and the centre too.", "The shares of the highest filled and the lowest empty state are means over any states that are degenerate with them. Those within 0.3 eV can differ, since a flatter band nearby can outweigh that state.", "The rest of the states lies in shells that aren't named, such as most elements' outer s, or in no orbital, as between the atoms. Most metals' empty p shells aren't projected on, so their neighbours' counts and shares take in part of that weight.", "The empty d shell of Ba is projected on for the shares, and not for the counts.", "The d shell of Ba is wide enough to take in part of the neighbours' states, so its weight in the filled states can be too high.", "These states are calculated without spin–orbit coupling, which would split Ba 5p."], "caution": "The crystal's structure or ground state is in some doubt; see the notes after the results.", "structure": {"cell": {"a": 6.794, "b": 9.611, "c": 6.859}, "sites": [["Ba", "4c", 0.0149, 0.25, 0.4982], ["Ti", "4a", 0, 0, 0], ["S", "4c", 0.001, 0.25, 0.9577], ["S", "8d", 0.2339, 0.522, 0.7349]], "relaxed_in": "r²SCAN", "starting_structure": "a calculated one from the Alexandria database"}, "values": {"filled_shells": {"Ba 5p": {"electrons_per_atom": 6.0, "centre_eV": -12.19, "lower_mark_eV": -13.1, "upper_mark_eV": -11.4}, "Ti 3d": {"electrons_per_atom": 2.6, "centre_eV": null, "lower_mark_eV": null, "upper_mark_eV": -1.2}, "S 3p": {"electrons_per_atom": 4.9, "centre_eV": -2.39, "lower_mark_eV": -4.2, "upper_mark_eV": -0.6}}, "shares_within_0.3_eV_of_the_valence_band_top_percent": {"S 3p": 91, "Ba 5d": 5, "Ti 3d": 2, "the rest": 2}, "shares_within_0.3_eV_of_the_conduction_band_bottom_percent": {"Ti 3d": 84, "S 3p": 11, "Ba 5d": 2, "the rest": 3}, "shares_of_the_highest_filled_state_percent": {"S 3p": 93, "Ba 5d": 4, "Ti 3d": 2, "the rest": 1}, "shares_of_the_lowest_empty_state_percent": {"Ti 3d": 93, "Ba 5d": 4, "the rest": 3}}, "ground_state": {"method": "r²SCAN", "program": "our DFT code", "energy_above_hull_meV_per_atom": 54, "magnetic_order": "none"}, "notes_on_the_results": {"notes": ["Part of Ti 3d lies far down, among the s bands, which pull its lower mark down to −7.5 eV, and can pull its centre too, which comes out at −3.08 eV, so neither is given as a value.", "The highest energy at which Ba 5p holds most of the states is −11.45 eV, with no empty range between that and the next filled states.", "The remaining notes are on the crystal's structure and ground state.", "The crystal lies 54 meV per atom above another structure of this formula, one from Alexandria in space group Cc.", "Another structure of this formula, one from the Materials Project in space group P6_3/mmc, lies 40 meV per atom below the crystal.", "In r²SCAN, a gap as narrow as this crystal's is often half the real one, or less."]}, "run_times": {"this_property": ["Our DFT code, r²SCAN single point with density of states, 2 runs (20 atoms, 75 k-points, 384-point k-mesh for the density of states): 54 to 57 s each on 16 vCPUs (Intel Xeon).", "Of these, the runs added for the analysis of the shells (methods run: r²SCAN) used 15 vCPU-minutes.", "Of these, the runs added for the analysis of the band edges (methods run: r²SCAN) used 14 vCPU-minutes.", "A calculation may also rest on runs that weren't added for it."]}}